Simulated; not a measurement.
{"formula": "CaSc2S4", "space_group": "Cmcm", "property": "spin–orbit splittings at the band edges", "method": {"name": "r²SCAN with spin–orbit coupling", "program": "dft", "known_error": "In our tests on 11 semiconductors with no atom heavier than tellurium, r²SCAN's split-off energies were typically 5% under the measured ones (in Carrier and Wei, arXiv:cond-mat/0403409), while its gaps are usually too narrow, and its spin splittings have had only one test against measurement (Sakano et al., arXiv:1205.3005)."}, "notes": ["The bands, and so the gap, were made self-consistent with spin–orbit coupling, with no atom moved.", "The crystal has an inversion, which with time reversal keeps every level twofold, so no band's spins are split.", "Coordinates of k are in the reciprocal axes of the conventional cell.", "The remaining notes are on the crystal's structure and ground state.", "The gap in r²SCAN is typically 20 to 30% too narrow, by our tests."], "values": {"r²SCAN_gap_without_the_coupling_eV": 1.16, "r²SCAN_gap_with_the_coupling_eV": 1.15, "valence_top_at": "Γ", "conduction_bottom_at": "zone-boundary point k = (0, 1, 0)", "valence_spin_splitting_meV": 0, "valence_spin_splitting_coefficient_α_eV_Å": 0, "conduction_spin_splitting_meV": 0, "conduction_spin_splitting_coefficient_α_eV_Å": 0}, "structure": {"cell": {"a": 3.73, "b": 12.241, "c": 12.747}, "sites": [["Ca", "4c", 0, 0.1123, 0.25], ["Sc", "8f", 0, 0.3657, 0.069], ["S", "4a", 0, 0, 0], ["S", "4c", 0, 0.4468, 0.25], ["S", "8f", 0, 0.2704, 0.6138]], "relaxed_in": "r²SCAN", "starting_structure": "a calculated one from the Alexandria database"}, "ground_state": {"method": "r²SCAN", "program": "dft", "energy_above_hull_meV_per_atom": 10, "magnetic_order": "none"}, "notes_on_the_results": {"notes": ["Without the coupling, the valence edge at Γ has three levels within 222 meV. With it, the second pair of levels there lies 134 meV lower than the first, and the third 241 meV lower. The closest fit to one threefold level has a split-off energy of 81 meV. That doesn't count as a value, since unrelated levels can fit an energy so far under their spread by chance.", "Without the coupling, the conduction edge isn't a threefold level that lies clear of the other bands, so it gets no split-off energy.", "The remaining notes are on the crystal's structure and ground state.", "The crystal lies 10 meV per atom above another structure of this formula, a measured one (COD 2106988) in space group Pnma."]}, "run_times": {"this_property": ["r²SCAN+SOC single point with band energies (14 atoms, 40 k-points, with a search for the band edges over many further k-points): 13 s on 16 vCPUs (AMD EPYC)."]}}